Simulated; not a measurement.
{"formula": "Y2CuFeO6", "space_group": "P2_1/c", "property": "band gap", "method": {"name": "HSE06, without phonons or spin–orbit coupling", "program": "dft", "known_error": "In our tests on 44 magnetic insulators of 3d metals, HSE06 missed the measured gap, mostly an edge of absorption, by 0.7 eV on average, and was usually too wide."}, "notes": ["The least direct gap is taken within one spin.", "Coordinates of k are in the reciprocal axes of the conventional cell.", "The remaining notes are on the crystal's structure and ground state.", "r²SCAN binds monovalent Cu in oxides too weakly against divalent Cu and the metal, by about 0.1 eV for each Cu atom in our test against measurement. So it makes Cu₂O unstable against CuO and Cu, though the real one is stable.", "r²SCAN+U can choose the wrong magnetic order, or give one to a crystal that really has none."], "structure": {"cell": {"a": 5.246, "b": 5.57, "c": 9.153, "beta": 124.63}, "sites": [["Y", "4e", 0.2309, 0.0713, 0.7497], ["Cu", "2a", 0, 0, 0], ["Fe", "2d", 0.5, 0, 0.5], ["O", "4e", 0.1411, 0.1955, 0.4463], ["O", "4e", 0.2523, 0.6984, 0.445], ["O", "4e", 0.3563, 0.0351, 0.25]], "relaxed_in": "r²SCAN+U (U = 2.5 eV on Fe)", "starting_structure": "a calculated one from the Alexandria database"}, "values": {"band_gap_eV": 1.67, "gap_type": "indirect", "valence_top_at": "zone-boundary point k = (0.5, 0, 0)", "conduction_bottom_at": "zone-boundary point k = (0.5, 0.5, −0.5)", "least_direct_gap_eV": 1.87, "least_direct_gap_at": "zone-boundary point k = (0, 0.5, 0.5)", "sizes_of_the_largest_moments_within_atomic_spheres_μB": {"Fe": 3.89, "Cu": 1.01}}, "ground_state": {"method": "r²SCAN+U", "program": "dft", "energy_above_hull_meV_per_atom": 8, "band_gap_eV": 0.84, "magnetic_order": "ferrimagnetic"}, "notes_on_the_results": {"notes": ["Both edges belong to the majority spin."]}, "run_times": {"this_property": ["HSE06 single point with band energies (20 atoms, 36 k-points, bands at 10 k-points, spin-polarised): 86 s on 16 vCPUs (AMD EPYC)."]}}